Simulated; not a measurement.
{"formula": "TiFeRh2", "space_group": "P4/mmm", "property": "plasma frequency and Fermi velocity", "method": {"name": "r²SCAN", "program": "The DFT code and BoltzTraP2 26.3.1", "known_error": "In our tests on 28 metals, its plasma frequencies missed the measured ones by 13% in the median and were mostly too high, most of all in the magnets Fe and FeSn, at 1.7 and 2.6 times the measured."}, "notes": ["BoltzTraP2 interpolated the bands from 1134 irreducible k-points. The sums over the Fermi surface are at 300 K, without spin–orbit coupling. The plasma frequency is Drude's, unscreened. All electrons are taken to have one mean free path λ, which isn't calculated. Correlations that make electrons heavier are left out.", "These are the figures of the magnetic order that is given, and can change much with that order.", "The remaining notes are on the crystal's structure and ground state.", "r²SCAN puts the magnetic metals Cr, Fe and Co too low in energy beside many of their compounds, so one that has been made can seem unstable, most of all where that element is among its competing phases.", "r²SCAN can give a metal moments that are too large, or that the real one lacks, and can choose the wrong order."], "values": {"plasma_frequency_eV": 3.97, "rms_fermi_velocity_1e5_m_per_s": 3.21, "resistivity_times_mean_free_path_1e-16_ohm_m2": 11.6, "lowest_plasma_frequency_eV": 3.3, "highest_plasma_frequency_eV": 5.06, "resistivity_times_mean_free_path_along_best_axis_1e-16_ohm_m2": 8.23, "resistivity_times_mean_free_path_along_worst_axis_1e-16_ohm_m2": 14.5}, "structure": {"cell": {"a": 4.025, "c": 3.4}, "sites": [["Ti", "1a", 0, 0, 0], ["Fe", "1c", 0.5, 0.5, 0], ["Rh", "2e", 0, 0.5, 0.5]], "relaxed_in": "r²SCAN", "starting_structure": "a calculated one from the Alexandria database"}, "ground_state": {"method": "r²SCAN", "program": "dft", "energy_above_hull_meV_per_atom": 46, "magnetic_order": "antiferromagnetic"}, "notes_on_the_results": {"notes": ["The plasma frequency is 3.30 eV in the ab plane and 5.06 along c, with a root mean square of 3.97. On their own k-mesh, these sums have 0.81 states per eV and atom at the Fermi level.", "The resistivity times λ is 14.5 × 10⁻¹⁶ Ω m² in the ab plane and 8.23 along c, with a harmonic mean of 11.6."]}, "run_times": {"this_property": ["r²SCAN single point with band energies, 8 runs (8 atoms, 1,872 k-points, spin-polarised): from 15 s (bands at 450 k-points) to 37 s (bands at 320 k-points) on 16 vCPUs (AMD EPYC), summing to 3.5 min.", "BoltzTraP2, band interpolation and Boltzmann transport, 4 runs (8 atoms, 18 bands): from 7 s (80 irreducible k-points) to 25 s (1,134 irreducible k-points) on 4 vCPUs (AMD EPYC), summing to 54 s.", "Together these used 60 vCPU-minutes."]}}